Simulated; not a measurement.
{"formula": "Rh4Ir4Pt5", "space_group": "I4/m", "property": "optical response and colour of a metal", "method": {"name": "r²SCAN", "program": "dft", "known_error": "In our tests on 21 metals, its reflectance near 633 nm missed the measured one by 4 percentage points in the median, but by 19 to 28 in copper, TiN and AuAl₂, and in an earlier test by 38 in VN."}, "notes": ["The spectrum is that of independent particles, without local fields or spin–orbit coupling. The free electrons' damping isn't calculated, but taken as 0.1 eV. The transitions between bands are smeared by 0.1 eV, and their lifetimes, which would smooth peaks and dips, are left out.", "A reflectance is a flat surface's at normal incidence, and the colour is that of its mirror reflection in daylight. They and ε are means over polarisations. The film is free-standing and has that mean ε, and the sunlight is AM1.5G. The sphere is far smaller than the wavelength, and a value for a range is a mean over photon energy.", "The lowest plasmon is taken as the first energy at which ε₁ rises through zero with an ε₂ under 2, or under 5 if that zero is sharp."], "values": {"unscreened_plasma_energy_of_free_electrons_eV": 5.62, "least_unscreened_plasma_energy_over_polarisations_eV": 5.26, "polarisation_of_plasmon_and_onset": "none, as they are those of the mean ε", "lowest_plasmon_eV": null, "interband_onset_eV": null, "reflectance_percent": {"450 nm": 76, "550 nm": 79, "633 nm": 80, "650 nm": 80}, "permittivity_at_633_nm": {"ε1": -31, "ε2": 30}, "interband_ε2": {"0.5 eV": 306, "0.75 eV": 121, "1 eV": 67, "1.25 eV": 50, "1.5 eV": 40, "2 eV": 29, "3 eV": 14, "5 eV": 4.3}, "plasmonic_quality_−ε1/ε2_at_633_nm": 1.0, "colour_CIELAB": {"L*": 91, "a*": 0, "b*": 2, "C*": 2}, "sunlight_absorbed_by_an_opaque_piece_percent": 17, "daylight_through_a_10_nm_film_percent": 11, "width_of_hyperbolic_range_eV": 0.0, "absorption_of_a_small_sphere_in_water_um2_per_um3": {"400 to 700 nm": 7.4, "700 to 1350 nm": 1.5}, "mean_interband_ε2_from_800_to_2500_nm": 96}, "structure": {"cell": {"a": 9.873, "c": 3.856}, "sites": [["Rh", "8h", 0.157, 0.2346, 0], ["Ir", "8h", 0.0741, 0.6138, 0], ["Pt", "2a", 0, 0, 0], ["Pt", "8h", 0.304, 0.4641, 0]], "relaxed_in": "r²SCAN", "starting_structure": "a calculated one from the Alexandria database"}, "ground_state": {"method": "r²SCAN", "program": "dft", "energy_above_hull_meV_per_atom": 20, "magnetic_order": "none"}, "notes_on_the_results": {"notes": ["The free electrons' plasma energy is 5.62 eV (5.8 across c and 5.3 along c). The mean ε₁ first rises through zero at 7.93 eV, but with an ε₂ of 3.2 that is too damped to count as a plasmon. With such a loss a zero counts only if its width is under a fifth of its energy, and this one's width is more than that energy. The mean ε has no plasmon up to 24 eV.", "The mean ε₂ of the transitions between bands is already over 1 at 0.3 eV, the lowest energy that is looked at, so no onset is given.", "The absorption of a small sphere of it in water has no strong, clear peak between 0.5 and 5 eV, but rises to 93 μm² per μm³ by 5 eV. The sphere's plasmon needs ε₁ near −3.5 and a small ε₂.", "From 7.62 eV to 7.71 eV, ε₁ is negative for one polarisation and positive for another. But to count as hyperbolic it has to be larger in size than ε₂ in both, and no such range is 0.05 eV wide. Within that stretch it comes nearest at 7.64 eV, where ε is −0.14 + 3.2i across c and 0.01 + 3.3i along c."]}, "run_times": {"this_property": ["r²SCAN single point with independent-particle optics (13 atoms, 375 k-points, 238 bands, k·p interpolation between the k-points): 3.3 min on 4 vCPUs (AMD EPYC)."]}}